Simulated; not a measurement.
{"formula": "FeAsO4", "space_group": "Imma", "property": "altermagnetism and spin splitting", "method": {"name": "r²SCAN+U (U = 2.5 eV on Fe)", "program": "dft", "known_error": "Its classing of a given order agreed with a second analysis for all 137 antiferromagnets in our tests, so it is as sure as the calculated order and structure."}, "notes": ["These values belong to the calculated collinear order, which may well not be the real one, and another order would have others.", "The remaining notes are on the crystal's structure and ground state.", "A real form can lie above another if it is made at high pressure or temperature. DFT can also misrank two forms, as r²SCAN puts rutile above anatase, and hcp Co above bcc.", "In our tests on oxides, the gap in r²SCAN with a U missed measured ones by 0.5 eV on average, and was about as often too wide as too narrow.", "r²SCAN+U can choose the wrong magnetic order, or give one to a crystal that really has none."], "structure": {"cell": {"a": 10.82, "b": 13.55, "c": 6.554}, "sites": [["Fe", "4a", 0, 0, 0], ["Fe", "8g", 0.25, 0.136, 0.25], ["As", "4e", 0, 0.25, 0.0692], ["As", "8g", 0.25, 0.5731, 0.25], ["O", "8h", 0, 0.1447, 0.9373], ["O", "8i", 0.1275, 0.25, 0.2245], ["O", "16j", 0.1361, 0.0156, 0.2093], ["O", "16j", 0.2185, 0.1395, 0.5449]], "relaxed_in": "r²SCAN+U (U = 2.5 eV on Fe)", "starting_structure": "a measured one from the Crystallography Open Database"}, "values": {"is_altermagnet": false, "largest_spin_moment_within_a_sphere_μB": 4.04, "best_other_order_less_best_altermagnet_meV_per_magnetic_atom": -12}, "measured": ["Measured on FeAsO4 (P21/c): ordered moment 4.01 μB (for Fe, 4.2 K, time-of-flight neutron powder diffraction)."], "ground_state": {"method": "r²SCAN+U", "program": "dft", "energy_above_hull_meV_per_atom": 13, "magnetic_order": "antiferromagnetic"}, "notes_on_the_results": {"notes": ["In the calculated order, spins are opposed in all of the Fe2–Fe2 pairs at 3.09 Å and in all of the Fe1–Fe2 pairs at 3.66 Å. An element's sites are numbered as they come in the structure. The real crystal's pattern can be another.", "It isn't an altermagnet, since a translation takes one spin's atoms to the other's, which makes the two spins' bands the same at every k-point. Of the orders that were searched, the best altermagnet lies 12 meV per Fe higher. That compares the best order of each sort on the structure and k-points of the search's rougher runs, and so leaves out what each gains by relaxing.", "The remaining notes are on the crystal's structure and ground state.", "The crystal lies 13 meV per atom above another structure of this formula, one from our own calculations in space group Pbcn."]}}